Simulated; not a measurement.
{"formula": "Pb3Bi2S6", "space_group": "Cmcm", "property": "relaxed structure and ground state", "method": {"name": "r²SCANh", "program": "dft", "in_general": "The crystal is relaxed with density functional theory in a plane-wave PAW code, using r²SCANh, a hybrid of r²SCAN with a tenth of exact exchange, with spin. DFT starts from a learned potential's guess (PET-MAD or PET-OMat) where that lies near the starting structure, and from the starting structure too where the guess goes far. A few collinear magnetic orders are tried wherever a moment survives, and the relaxation keeps the starting symmetry unless such an order lowers it. All this is at 0 K, for perfectly ordered crystals, without zero-point energy, spin–orbit coupling, a Hubbard U or long-range dispersion forces. Here r²SCAN relaxes each crystal first and searches its magnetic orders. r²SCANh then relaxes it again on a coarser k-mesh, and its energy is corrected to the usual mesh by the change that r²SCAN shows between the two. That leaves an error of about 2 meV per atom in an insulator, and up to 20 in a metal. Where both functionals give a crystal no moments and a gap of over 0.15 eV, and r²SCAN shows that the coarser mesh displaces its structure, that is corrected in the same way.", "caveats": ["Spin–orbit coupling, which is left out, may narrow or close this gap. In our tests on 266 insulators with bismuth, pooled over methods from PBE and r²SCAN to hybrids and G₀W₀, it took 0.45 eV off the gap in the median, and up to 1.7.", "The real crystal has Pb and Bi mixed almost equally on two sites. This is an ordered model of it, with Bi on the one that it seems to prefer."]}, "values": {"volume_Å3_per_atom": 26.2, "density_g_per_cm3": 7.1, "formation_energy_eV_per_atom": -0.539, "band_gap_eV": 1.37, "least_direct_gap_eV": 1.37, "magnetic_order": "none"}, "structure": {"cell": {"a": 4.105, "b": 13.497, "c": 20.807}, "sites": [["Pb", "4c", 0, 0.1897, 0.25], ["Bi", "8f", 0, 0.0845, 0.6325], ["Pb", "8f", 0, 0.3577, 0.5485], ["S", "4a", 0, 0, 0], ["S", "4c", 0, 0.8327, 0.25], ["S", "8f", 0, 0.2717, 0.1071], ["S", "8f", 0, 0.4539, 0.6633]], "relaxed_in": "r²SCANh", "starting_structure": "a guess, made by exchanging Pb and Bi on two sites of an entry of the Crystallography Open Database", "before_relaxation": {"space_group": "Cmcm", "cell": {"a": 4.09, "b": 13.58, "c": 20.51}, "sites": [["Pb", "4c", 0, 0.1632, 0.25], ["Bi", "8f", 0, 0.082, 0.6428], ["Pb", "8f", 0, 0.3622, 0.5441], ["S", "4a", 0, 0, 0], ["S", "4c", 0, 0.81, 0.25], ["S", "8f", 0, 0.275, 0.087], ["S", "8f", 0, 0.457, 0.673]]}}, "notes_on_the_results": {"notes": ["Relaxed Pb₃Bi₂S₆: space group Cmcm, 22 atoms in the primitive cell, 26.20 Å³ per atom, 7.10 g/cm³", "Neighbours: Pb1 has 8 S (2 at 2.82, 2 at 3.17 and 4 at 3.35 Å, the nearest two 93° apart). Bi has 6 S at 2.69 to 2.98 Å [BiS₆ octahedron, uneven bonds, angles 84 to 95°]. Pb2 has 5 S (1 at 2.72, 2 at 2.96 and 2 at 2.99 Å) [PbS₅ square pyramid; 1 more S at 3.44 Å]. S1 has 2 Bi at 2.98 Å and 4 Pb at 2.99 Å. S2 has 2 Bi at 2.69 Å and 2 Pb at 2.82 Å. S3 has 2 Bi at 2.87 Å and 3 Pb (2 at 2.96 and 1 at 3.17 Å). S4 has 3 Pb (1 at 2.72 and 2 at 3.35 Å) and 2 Bi at 2.78 Å.", "DFT ends in this structure both from the starting structure and from a learned potential's guess. Those two relaxations were in r²SCAN, from whose result r²SCANh went on.", "Formation energy: −0.539 eV per atom, from fcc Pb (space group Fm-3m), rhombohedral Bi (space group R-3m) and orthorhombic S₈ (space group Fddd).", "Magnetism: no moments.", "r²SCAN had relaxed the crystal to 26.28 Å³ per atom.", "Band gap (r²SCANh): 1.37 eV, direct, at the zone-boundary point k = (0, 1, 0). Spin–orbit coupling, which is left out, may narrow or close this gap. In our tests on 266 insulators with bismuth, pooled over methods from PBE and r²SCAN to hybrids and G₀W₀, it took 0.45 eV off the gap in the median, and up to 1.7. On this structure r²SCAN's gap is 0.98 eV, and direct. Here k is in the reciprocal axes of the conventional cell."]}, "run_times": {"this_calculation": ["The learned potential PET-MAD, first guess at the structure, which DFT may not use (22 atoms): 9 s on 4 vCPUs (Intel Xeon).", "r²SCAN single point, 3 runs (22 atoms): from 11 s (20 k-points) to 33 s (24 k-points, spin-polarised) on 4 vCPUs (AMD EPYC), summing to 76 s.", "r²SCAN single point (22 atoms, 96 k-points): 7 s on 16 vCPUs (AMD EPYC).", "r²SCAN relaxation, 5 runs (22 atoms): from 8 s (24 k-points, 5 steps) to 15 s (40 k-points, 7 steps) on 16 vCPUs, summing to 56 s.", "r²SCANh relaxation (22 atoms, 20 k-points, 8 steps): 91 s on 32 vCPUs (AMD EPYC).", "r²SCAN single point with band energies, 2 runs (22 atoms, 48 k-points): 12 s (bands at 13 k-points) and 22 s (bands at 62 k-points) on 16 vCPUs (Intel Xeon).", "r²SCANh single point (22 atoms, 20 k-points): 18 s on 32 vCPUs (Intel Xeon).", "r²SCANh single point with band energies (22 atoms, 20 k-points, bands at 4 k-points): 37 s on 32 vCPUs (Intel Xeon).", "Together these used 1.8 vCPU-hours."]}}